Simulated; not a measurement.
{"formula": "MnV2Cl6", "space_group": "C2/m", "property": "relaxed structure and formation energy", "method": {"name": "r²SCAN+U+rVV10 (U = 1.7 eV on Mn and 1 eV on V)", "program": "dft", "known_error": "On oxides and halides with a U in our tests, it missed measured formation enthalpies by 0.03 eV per atom and volumes by 2% on average. Its competing phases and elements may have used any of our builds. Put on one zero, their energies agreed within 0.13 meV per atom in nine of ten, but about one magnetic run in fifty ended in another state."}, "notes": ["A learned potential took the relaxation's first steps, and DFT finished it. No distortion of lower symmetry was looked for, except any that an order of spins or orbitals brings, so the crystal may be unstable against one.", "The hull is built from a list of measured and predicted phases of these elements, in the same method. Most of those were relaxed by a learned potential and then loosely by DFT, which in a few left the potential's cell as it was.", "The energies of the metals with a U, and of O₂, F₂ and Cl₂, each have a shift that is fitted to measured formation enthalpies.", "A label such as Cl1 counts that element's sites, in the structure's order.", "The formation energy is relative to Mn's fitted energy, V's fitted energy and Cl₂'s fitted energy.", "Our list of phases has no other structure of this formula, so none was compared.", "Its gap is called direct or indirect in the zone of the magnetic cell, which is twice as large as the crystal's primitive cell and folds its bands.", "In our tests on five chlorides and bromides, the gap in r²SCAN with a U was up to 1.5 eV too narrow.", "r²SCAN+U+rVV10 can choose the wrong magnetic order, or give one to a crystal that really has none."], "values": {"formation_energy_eV_per_atom": -1.626, "energy_above_hull_meV_per_atom": 1, "band_gap_eV": 2.87, "gap_is_direct": true, "least_direct_gap_eV": 2.87, "density_g_per_cm3": 3.1, "volume_Å3_per_atom": 22.02, "magnetic_order": "antiferromagnetic", "kind_of_order_is_decided_in_this_method": true, "net_moment_μB_per_formula_unit": 0.0, "dimensions_of_bonding": 2, "is_polar": false, "nearest_neighbours_Å": {"V–Cl": 2.49, "Mn–Cl": 2.53}, "neighbours": {"Mn": "6 Cl (4 at 2.53 and 2 at 2.54 Å) [MnCl₆ octahedron]", "V": "6 Cl (1 at 2.49 and 5 at 2.50 Å) [VCl₆ octahedron, angles 86 to 94°]", "Cl1": "2 V at 2.50 Å and 1 Mn at 2.54 Å", "Cl2": "3 V (1 at 2.49 and 2 at 2.50 Å)", "Cl3": "1 V at 2.50 Å and 2 Mn at 2.53 Å"}, "shortest_distances_of_other_pairs_Å": {"V–V": 3.56, "Mn–V": 3.63, "Mn–Mn": 3.65}, "lowest_mixture_of_other_formulas": [{"formula": "VCl2", "space_group": "P-3m1", "share_of_atoms": 0.667, "formation_energy_eV_per_atom": -1.623, "structure_is_from": "the Materials Project"}, {"formula": "MnCl2", "space_group": "R-3m", "share_of_atoms": 0.333, "formation_energy_eV_per_atom": -1.635, "structure_is_from": "the Materials Project"}], "energy_above_that_mixture_meV_per_atom": 1}, "structure": {"cell": {"a": 15.585, "b": 3.648, "c": 7.152, "beta": 102.83}, "sites": [["Mn", "2a", 0, 0, 0], ["V", "4i", 0.3323, 0, 0.6635], ["Cl", "4i", 0.167, 0, 0.097], ["Cl", "4i", 0.1685, 0, 0.5755], ["Cl", "4i", 0.4966, 0, 0.7527]], "relaxed_in": "r²SCAN+U+rVV10 (U = 1.7 eV on Mn and 1 eV on V)", "before_relaxation": {"source": "a calculated one from the Alexandria database", "space_group": "C2/m", "cell": {"a": 16.444, "b": 3.669, "c": 7.619, "beta": 106.1}, "sites": [["Mn", "2a", 0, 0, 0], ["V", "4i", 0.3329, 0, 0.6665], ["Cl", "4i", 0.1614, 0, 0.108], ["Cl", "4i", 0.1755, 0, 0.5601], ["Cl", "4i", 0.4911, 0, 0.7639]]}}, "notes_on_the_results": {"notes": ["Through its 6 Cl, Mn shares edges with 2 Mn and 4 V. Through its 6 Cl, V shares edges with 2 Mn and 4 V.", "The strongest bonds, judged by their lengths, form layers, and the shortest contact between those is Cl–Cl at 3.64 Å.", "In rougher runs, whose k-points may differ, another magnetic order lies only 1.3 meV per Mn or V atom above the one that is given, and has a gap in r²SCAN+U+rVV10 that is about 0.4 eV wider.", "Occupations of the d shells' natural orbitals, out of 1 for each spin, with U = 1.7 eV on Mn and 1 eV on V: Mn, majority 1.00 × 5 and minority 0.10 × 2, 0.03 × 2, 0.02; V, majority 0.99 × 2, 0.98, 0.16 × 2 and minority 0.13 × 2, 0.04, 0.03 × 2."]}, "run_times": {"relaxation_and_ground_state": ["The learned potential PET-OMat, first guess at the structure, which DFT may not use (9 atoms): 7 s on 4 vCPUs (Intel Xeon).", "r²SCAN+U+rVV10 single point, 8 runs (spin-polarised): from 8 s (9 atoms, 36 k-points, light settings) to 17 s (9 atoms, 60 k-points) on 4 vCPUs, summing to 85 s.", "r²SCAN+U+rVV10 single point, 13 runs (spin-polarised, light settings): from 3 s (18 atoms, 18 k-points) to 36 s (18 atoms, 48 k-points) on 16 vCPUs, summing to 2.0 min.", "r²SCAN+U+rVV10 relaxation, 7 runs (spin-polarised): from 5 s (9 atoms, 60 k-points, 2 steps) to 16 s (9 atoms, 192 k-points, 2 steps) on 16 vCPUs (AMD EPYC), summing to 86 s.", "r²SCAN+U+rVV10 single point with band energies, 2 runs (18 atoms, 96 k-points, spin-polarised): 14 s (bands at 15 k-points) and 20 s (bands at 62 k-points) on 16 vCPUs (AMD EPYC).", "Together these used 70 vCPU-minutes."]}}